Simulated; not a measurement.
{"formula": "Li2BiIO6", "space_group": "R-3", "property": "effective masses", "method": {"name": "r²SCAN without spin–orbit coupling or phonons, as the bare bands' conductivity masses, averaged over each edge's carriers at 300 K", "program": "The DFT code and BoltzTraP2 26.3.1", "known_error": "Without spin–orbit coupling, masses in compounds of Tl, Pb, Bi, Po or At can be far off, and in our tests on two lead chalcogenides were about four times the measured ones or more."}, "notes": ["A carrier's mass is the harmonic mean over directions.", "The distance to the next band is the least at one k-point, among the states within 0.1 eV of the edge.", "Spin–orbit coupling on its heavy atoms can change the masses markedly.", "Coordinates of k are in the reciprocal axes of the conventional cell.", "The remaining notes are on the crystal's structure and ground state.", "With spin–orbit coupling a gap in r²SCAN is usually too narrow, so it needn't be nearer the real one than the gap without."], "structure": {"cell": {"a": 5.187, "c": 15.623}, "sites": [["Li", "6c", 0, 0, 0.1965], ["Bi", "3a", 0, 0, 0], ["I", "3b", 0, 0, 0.5], ["O", "18f", 0.0105, 0.3056, 0.5679]], "relaxed_in": "r²SCAN", "starting_structure": "a calculated one from the Alexandria database"}, "values": {"electron_mass_mₑ": 0.77, "electron_masses_by_direction_mₑ": {"in the ab plane": 1.0, "along c": 0.51}, "electron_density_of_states_mass_mₑ": 1.7, "effective_density_of_conduction_states_at_300_K_per_cm3": 5.6e+19, "conduction_bottom_at": "zone-boundary point k = (0.5, 0, 0.5)", "distance_to_the_next_conduction_band_eV": 2.43, "hole_mass_mₑ": 1.6, "hole_masses_by_direction_mₑ": {"in the ab plane": 2.2, "along c": 1.0}, "hole_density_of_states_mass_mₑ": 3.9, "effective_density_of_valence_states_at_300_K_per_cm3": 1.9e+20, "valence_top_at": "zone-boundary point k = (0, 0.5, 1)", "distance_to_the_next_valence_band_eV": 0.77}, "ground_state": {"method": "r²SCAN", "program": "dft", "energy_above_hull_meV_per_atom": 13, "magnetic_order": "none"}, "notes_on_the_results": {"notes": ["The remaining notes are on the crystal's structure and ground state.", "Without spin–orbit coupling, a wide gap in r²SCAN of an oxide of Bi is typically within about 10% of the measured edge of absorption."]}, "run_times": {"this_property": ["r²SCAN single point with band energies (10 atoms, 81 k-points, bands at 78 k-points): 15 s on 4 vCPUs (Intel Xeon).", "r²SCAN single point with band energies, 4 runs (10 atoms, 81 k-points): from 6 s (bands at 264 k-points) to 10 s (bands at 320 k-points) on 16 vCPUs (Intel Xeon), summing to 33 s.", "BoltzTraP2, band interpolation and Boltzmann transport (10 atoms, 2 bands, 590 irreducible k-points): 8 s on 4 vCPUs (AMD EPYC).", "Together these used 10 vCPU-minutes."]}}